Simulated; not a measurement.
{"molecule": "RhF2(NH2)", "what": "How amidodifluororhodium ionises, takes up an electron and breaks into ions, in the gas", "formula": "H2F2NRh", "ligands": {"NH2": "amido"}, "about": "Each species is calculated as one molecule in vacuum, in its lowest form found. Molecules are chosen to fill series, and some have never been made.", "series": ["The ions of MF2(NH2), in the gas", "The ions of Rh(NH2)X2, in the gas", "The ions of RhF2X, in the gas", "The ions of RhFₙ(NH2), in the gas", "The ions of RhF₃₋ₙ(NH2)ₙ, in the gas", "Ions by the loss of F from MF2(NH2), in the gas", "Ions by the loss of X from Rh(NH2)X2, in the gas", "Ions by the loss of F from RhF2X, in the gas", "Ions by the loss of NH2 from MF2(NH2), in the gas", "Ions by the loss of NH2 from Rh(NH2)X2, in the gas", "Ions by the loss of X from RhF2X, in the gas", "Ions by the loss of NH2 from RhFₙ(NH2), in the gas"], "method": {"program": "PySCF 2.15.1, with density fitting. Our own code converges most of its orbitals, by direct minimisation, moves the atoms, and does some of its sums in a faster order.", "structures": "Relaxed in ωB97X-D3(BJ) and def2-TZVP (def2-SVP on C and H past 12 atoms), with core potentials beyond Kr, and with diffuse s and p functions for an anion. Differences of its forces gave the harmonic vibrations. Hirshfeld's charges and spins rest on spherical, spin-restricted Hartree–Fock atoms in their ground configurations, with fractional fillings.", "search": "A neutral's shapes, conformers and spins were searched with the learned potential OrbMol-v2, and then with DFT. Each ion was relaxed in its likely spins, first in def2-SVP, from the neutral's structure, from forms that the potential proposed and, with up to 8 atoms, from stretched and bent ones. It's the lowest form that any start reached, even if its bonds changed. Other isomers weren't searched for, and may lie lower.", "energies": "Differences of single points on those structures, with all electrons and scalar relativity (X2C), in x2c-TZVPPall with diffuse s, p and d functions (on H, x2c-TZVPall with a diffuse s). Each electronic state is the lowest found in ωB97X-D3(BJ), and the other methods start from it. Open shells are unrestricted, and so is a singlet where that was found to lower it. The main method is ωB97M-V, whose VV10 term is added after convergence, and B2GP-PLYP is a double hybrid. Each species has the spin that is lowest in ωB97M-V, unless all three other functionals put another lower. PBE0, and r²SCAN more so, tend to spread a hole or an extra electron too widely, which makes such ions too stable. An anion counts only if it holds its electron, in ωB97M-V and at its own structure, since the energy of one that doesn't depends on the basis.", "CCSD(T)": "On BHandHLYP's determinant of the same state, in x2c-QZVPPall with diffuse s to f functions (on H, x2c-TZVPPall with diffuse s and p). The empty orbitals are cut to the natural ones with fillings over about 10⁻⁴, and MP2 adds the rest. The valence is correlated, with the outer core of groups 1 to 12 and the filled d shell of groups 13 and 14. It isn't extrapolated to a complete basis.", "shared_terms": "Every method's value includes the same spin–orbit shift, from two-component X2C with Boettger's screening, in a split-valence basis, with 30% exact and 70% non-collinear Slater exchange, whose spin part is scaled where a transition metal's spin would otherwise change. In tests that scaling itself lowered a state by up to 0.14 eV (2% of an ionisation energy), and which states had it isn't recorded. The shift can also miss much of a degenerate level's lowering, which matters most in small radicals of heavy metals. Adiabatic values and thresholds are for 0 K, with the same unscaled zero-point energies. Vertical ones have none. An affinity is positive where the anion lies below the neutral.", "neutrals_whose_search_was_refined_in_PBE0-D3(BJ)_in_dft": ["RhF2(NH2)", "RhF2", "NH2"]}, "checks_against_measurements": ["On 24 measured vertical ionisation energies of transition metals' compounds (d⁰ and d¹⁰ halides and oxides, metallocenes and two carbonyls), ωB97M-V is off by a mean of 0.22 eV (2.3%), which passes the limit of 5% that was set beforehand, as do its trends. It had no case like this one, so this counts as unchecked.", "On 23 measured adiabatic ionisation energies of transition metals' compounds (small oxides, carbonyls, Cp compounds and three monofluorides), ωB97M-V is off by a mean of 0.22 eV (2.9%), which passes the limit of 5% that was set beforehand, as do its trends. It had no case like this one, so this counts as unchecked.", "On 36 measured adiabatic electron affinities of transition metals' compounds (mostly oxides and carbonyls, with only two halides), ωB97M-V is off by a mean of 0.20 eV (9.8%), which passes the limit of 12% that was set beforehand, as do its trends. It had no case like this one, so this counts as unchecked.", "On 14 measured vertical detachment energies (two thirds of them of metal halides' closed-shell anions), ωB97M-V is off by a mean of 0.13 eV (2.7%), but that is too few to judge. It gave no value for 1 more. Its mean signed error is -2.0%, and its largest is 0.22 eV. Its differences between related molecules are 17% off, and 5 of the 5 that are clearly not zero have the right sign. The other methods' mean errors are PBE0-D3(BJ) 11.1% on 14, r²SCAN-D4 15.0% on 14, B2GP-PLYP-D3(BJ) 5.4% on 14, CCSD(T) 1.2% on 14.", "On 16 measured thresholds of dissociative ionisation (of halomethanes, three hydrides and three carbonyls), ωB97M-V is off by a mean of 0.25 eV (2.1%), which passes the limit of 3% that was set beforehand, as do its trends. It had no case like this one, so this counts as unchecked.", "Vertical affinities and the other thresholds have no check of their own."], "check_of_the_search": "120 of these molecules, of up to 25 atoms, were drawn at random and calculated again from other starts, with twice the search. Of 63 main-group ones, 59 kept their ionisation energies and adiabatic affinity within 0.05 eV (about 0.5% of an ionisation energy), and in 1 a value changed by over 0.2 eV or only one search found the ion. Of 57 with a transition metal, 54 kept their ionisation energies and adiabatic affinity within 0.05 eV (about 0.5% of an ionisation energy), and in none a value changed by over 0.2 eV or only one search found the ion.", "check_in_a_second_code": "Psi4 1.11 repeated ωB97M-V's single points for 56 small molecules drawn at random, from its own first guess and with no search for the electronic state. Of 99 adiabatic ionisation energies and affinities, 88 agree within 0.02 eV (about 0.2% of an ionisation energy, or 1% of an affinity), and 9 differ by over 0.1 eV. In 8 of those Psi4's total energies are the higher, as they would be if it stopped in a higher state. The median difference is 0.3 meV. ", "doubts": ["Some of these results are doubtful; see the notes after them."], "ionisation": {"vertical_ionisation_energy": {"eV": {"ωB97M-V": 10.13, "PBE0-D3(BJ)": 9.94, "r²SCAN-D4": 9.61, "B2GP-PLYP-D3(BJ)": 10.22, "CCSD(T)": 10.17}, "agreement": "They agree on its sign, and span 0.61 eV (6% of ωB97M-V's).", "of_which_eV": {"spin–orbit": -0.01}}, "adiabatic_ionisation_energy": {"eV": {"ωB97M-V": 9.81, "PBE0-D3(BJ)": 9.62, "r²SCAN-D4": 9.39, "B2GP-PLYP-D3(BJ)": 9.88, "CCSD(T)": 9.82}, "agreement": "They agree on its sign, and span 0.49 eV (5% of ωB97M-V's).", "of_which_eV": {"zero-point": 0.0, "spin–orbit": 0.01}}, "the_ion's_relaxation_from_the_neutral's_structure_in_ωB97M-V_eV": -0.34, "the_orbital_that_is_emptied_in_ωB97M-V": {"percent_on": {"Rh 4d": 74, "F 2p": 16, "Rh 5s": 5}, "rms_radius_Å": 1.2, "without_that_electron_it_is_a": "quartet"}}, "attachment": {"vertical_electron_affinity": {"eV": {"ωB97M-V": 2.26, "PBE0-D3(BJ)": 2.05, "r²SCAN-D4": 1.87, "B2GP-PLYP-D3(BJ)": 2.23, "CCSD(T)": 2.24}, "agreement": "They agree on its sign, and span 0.39 eV (17% of ωB97M-V's).", "of_which_eV": {"spin–orbit": 0.04}}, "adiabatic_electron_affinity": {"eV": {"ωB97M-V": 2.71, "PBE0-D3(BJ)": 2.49, "r²SCAN-D4": 2.36, "B2GP-PLYP-D3(BJ)": 2.69, "CCSD(T)": 2.71}, "agreement": "They agree on its sign, and span 0.35 eV (13% of ωB97M-V's).", "of_which_eV": {"zero-point": 0.01, "spin–orbit": 0.01}}, "anion's_vertical_detachment_energy": {"eV": {"ωB97M-V": 3.19, "PBE0-D3(BJ)": 2.96, "r²SCAN-D4": 2.76, "B2GP-PLYP-D3(BJ)": 3.3, "CCSD(T)": 3.11}, "agreement": "They agree on its sign, and span 0.54 eV (17% of ωB97M-V's).", "of_which_eV": {"spin–orbit": -0.01}}, "the_ion's_relaxation_from_the_neutral's_structure_in_ωB97M-V_eV": -0.47, "the_extra_electron's_orbital_in_the_relaxed_anion_in_ωB97M-V": {"percent_on": {"Rh 4d": 64, "N 2p": 27}, "rms_radius_Å": 1.4, "without_that_electron_it_is_a": "triplet"}}, "breaking": {"a_threshold_is": "The least energy that an electron has to bring, for two parts at rest in their lowest forms. An ion can appear later than that, since no barrier or rate of breaking is calculated, and attachment happens only at the molecule's resonances, which aren't calculated either. A negative threshold means that the step gives out energy. To break a bond into neutrals or an ion pair, an electron usually has to excite the molecule first, which can take several eV more than the energy given. Only the breaks that are listed were calculated, and another, such as one within a ligand or the loss of H2 or HX, may need less.", "breaks": [{"parts": [{"species": "RhF(NH2)", "name": "amidofluororhodium", "spins": {"RhF(NH2)": "quartet", "RhF(NH2)⁺": "triplet", "RhF(NH2)⁻": "triplet"}, "in_ωB97M-V_eV": {"adiabatic ionisation energy": 9.16, "adiabatic electron affinity": 1.97}}, {"species": "F", "name": "fluorine atom", "spins": {"F": "doublet", "F⁺": "triplet", "F⁻": "singlet"}, "in_ωB97M-V_eV": {"adiabatic ionisation energy": 17.43, "adiabatic electron affinity": 3.34}}], "thresholds": [{"bond dissociation energy at 0 K": "RhF2(NH2) → RhF(NH2) + F", "eV": {"ωB97M-V": 3.42, "PBE0-D3(BJ)": 3.42, "r²SCAN-D4": 3.85, "B2GP-PLYP-D3(BJ)": 3.44, "CCSD(T)": 3.52}, "agreement": "They agree on its sign, and span 0.43 eV (13% of ωB97M-V's).", "of_which_eV": {"zero-point": -0.09, "spin–orbit": -0.01}}, {"dissociative ionisation": "e⁻ + RhF2(NH2) → RhF(NH2)⁺ + F + 2 e⁻", "eV": {"ωB97M-V": 12.57, "PBE0-D3(BJ)": 12.46, "r²SCAN-D4": 12.68, "B2GP-PLYP-D3(BJ)": 12.69, "CCSD(T)": 12.6}, "agreement": "They agree on its sign, and span 0.23 eV (2% of ωB97M-V's).", "of_which_eV": {"zero-point": -0.05, "spin–orbit": -0.02}, "dissociation_energy_of_RhF2(NH2)⁺_into_these_in_ωB97M-V_eV": 2.77}, {"dissociative ionisation": "e⁻ + RhF2(NH2) → RhF(NH2) + F⁺ + 2 e⁻", "eV": {"ωB97M-V": 20.85, "PBE0-D3(BJ)": 20.85, "r²SCAN-D4": 21.37, "B2GP-PLYP-D3(BJ)": 20.81, "CCSD(T)": 20.84}, "agreement": "They agree on its sign, and span 0.56 eV (3% of ωB97M-V's).", "of_which_eV": {"zero-point": -0.09, "spin–orbit": -0.01}, "dissociation_energy_of_RhF2(NH2)⁺_into_these_in_ωB97M-V_eV": 11.04}, {"dissociative attachment": "e⁻ + RhF2(NH2) → RhF(NH2)⁻ + F", "eV": {"ωB97M-V": 1.45, "PBE0-D3(BJ)": 1.57, "r²SCAN-D4": 1.91, "B2GP-PLYP-D3(BJ)": 1.35, "CCSD(T)": 1.38}, "agreement": "They agree on its sign, and span 0.56 eV (39% of ωB97M-V's).", "of_which_eV": {"zero-point": -0.13, "spin–orbit": -0.02}, "dissociation_energy_of_RhF2(NH2)⁻_into_these_in_ωB97M-V_eV": 4.16}, {"dissociative attachment": "e⁻ + RhF2(NH2) → RhF(NH2) + F⁻", "eV": {"ωB97M-V": 0.08, "PBE0-D3(BJ)": 0.2, "r²SCAN-D4": 0.56, "B2GP-PLYP-D3(BJ)": 0.09, "CCSD(T)": 0.17}, "agreement": "They agree on its sign, and span 0.48 eV (600% of ωB97M-V's).", "of_which_eV": {"zero-point": -0.09, "spin–orbit": -0.01}, "dissociation_energy_of_RhF2(NH2)⁻_into_these_in_ωB97M-V_eV": 2.8}, {"ion pair": "e⁻ + RhF2(NH2) → RhF(NH2)⁺ + F⁻ + e⁻", "eV": {"ωB97M-V": 9.24, "PBE0-D3(BJ)": 9.24, "r²SCAN-D4": 9.39, "B2GP-PLYP-D3(BJ)": 9.34, "CCSD(T)": 9.26}, "agreement": "They agree on its sign, and span 0.15 eV (2% of ωB97M-V's).", "of_which_eV": {"zero-point": -0.05, "spin–orbit": -0.02}}]}, {"parts": [{"species": "RhF2", "name": "rhodium difluoride", "spins": {"RhF2": "quartet", "RhF2⁺": "triplet", "RhF2⁻": "triplet"}, "in_ωB97M-V_eV": {"adiabatic ionisation energy": 10.78, "adiabatic electron affinity": 2.51}}, {"species": "NH2", "name": "amino radical", "spins": {"NH2": "doublet", "NH2⁺": "triplet", "NH2⁻": "singlet"}, "in_ωB97M-V_eV": {"adiabatic ionisation energy": 11.11, "adiabatic electron affinity": 0.67}}], "thresholds": [{"bond dissociation energy at 0 K": "RhF2(NH2) → RhF2 + NH2", "eV": {"ωB97M-V": 1.79, "PBE0-D3(BJ)": 1.88, "r²SCAN-D4": 2.2, "B2GP-PLYP-D3(BJ)": 1.84, "CCSD(T)": 1.89}, "agreement": "They agree on its sign, and span 0.41 eV (23% of ωB97M-V's).", "of_which_eV": {"zero-point": -0.17, "spin–orbit": 0.02}}, {"dissociative ionisation": "e⁻ + RhF2(NH2) → RhF2⁺ + NH2 + 2 e⁻", "eV": {"ωB97M-V": 12.57, "PBE0-D3(BJ)": 12.57, "r²SCAN-D4": 12.69, "B2GP-PLYP-D3(BJ)": 12.61, "CCSD(T)": 12.72}, "agreement": "They agree on its sign, and span 0.15 eV (1% of ωB97M-V's).", "of_which_eV": {"zero-point": -0.15, "spin–orbit": 0.0}, "dissociation_energy_of_RhF2(NH2)⁺_into_these_in_ωB97M-V_eV": 2.76}, {"dissociative ionisation": "e⁻ + RhF2(NH2) → RhF2 + NH2⁺ + 2 e⁻", "eV": {"ωB97M-V": 12.9, "PBE0-D3(BJ)": 12.98, "r²SCAN-D4": 13.28, "B2GP-PLYP-D3(BJ)": 12.93, "CCSD(T)": 13.02}, "agreement": "They agree on its sign, and span 0.38 eV (3% of ωB97M-V's).", "of_which_eV": {"zero-point": -0.23, "spin–orbit": 0.02}, "dissociation_energy_of_RhF2(NH2)⁺_into_these_in_ωB97M-V_eV": 3.09}, {"dissociative attachment": "e⁻ + RhF2(NH2) → RhF2⁻ + NH2", "eV": {"ωB97M-V": -0.72, "PBE0-D3(BJ)": -0.54, "r²SCAN-D4": -0.36, "B2GP-PLYP-D3(BJ)": -0.79, "CCSD(T)": -0.77}, "agreement": "They agree on its sign, and span 0.43 eV (60% of ωB97M-V's).", "of_which_eV": {"zero-point": -0.19, "spin–orbit": -0.01}, "dissociation_energy_of_RhF2(NH2)⁻_into_these_in_ωB97M-V_eV": 2.0}, {"dissociative attachment": "e⁻ + RhF2(NH2) → RhF2 + NH2⁻", "eV": {"ωB97M-V": 1.12, "PBE0-D3(BJ)": 1.34, "r²SCAN-D4": 1.66, "B2GP-PLYP-D3(BJ)": 1.2, "CCSD(T)": 1.17}, "agreement": "They agree on its sign, and span 0.54 eV (48% of ωB97M-V's).", "of_which_eV": {"zero-point": -0.18, "spin–orbit": 0.02}, "dissociation_energy_of_RhF2(NH2)⁻_into_these_in_ωB97M-V_eV": 3.83}, {"ion pair": "e⁻ + RhF2(NH2) → RhF2⁻ + NH2⁺ + e⁻", "eV": {"ωB97M-V": 10.39, "PBE0-D3(BJ)": 10.56, "r²SCAN-D4": 10.72, "B2GP-PLYP-D3(BJ)": 10.29, "CCSD(T)": 10.36}, "agreement": "They agree on its sign, and span 0.43 eV (4% of ωB97M-V's).", "of_which_eV": {"zero-point": -0.25, "spin–orbit": -0.01}}]}], "notes": ["In ωB97M-V the lowest dissociative ionisation here is e⁻ + RhF2(NH2) → RhF2⁺ + NH2 + 2 e⁻, at 12.57 eV. Another is lower in PBE0-D3(BJ), r²SCAN-D4 and CCSD(T).", "In ωB97M-V the lowest dissociative attachment here is e⁻ + RhF2(NH2) → RhF2⁻ + NH2, at -0.72 eV. It's the lowest in the other methods too."]}, "structures": [{"species": "RhF2(NH2)", "spin": "triplet", "⟨S²⟩_in_ωB97M-V": 2.01, "spins_relaxed": ["singlet", "triplet"], "electronic_energies_of_other_low_spins_over_this_one_eV": {"singlet": {"ωB97M-V": 0.14, "PBE0-D3(BJ)": 0.1, "r²SCAN-D4": 0.09, "B2GP-PLYP-D3(BJ)": -0.12}}, "in_ωB97X-D3(BJ)": {"parts": [{"part": "Rh", "count": 1, "Hirshfeld_charge_e": 0.61, "Hirshfeld_spin": 1.31}, {"part": "F", "count": 2, "distances_Å": {"Rh–F": 1.885}, "Hirshfeld_charge_e": -0.35, "Hirshfeld_spin": 0.1}, {"part": "NH2", "count": 1, "distances_Å": {"Rh–N": 1.833}, "Hirshfeld_charge_e": 0.09, "Hirshfeld_spin": 0.5}], "angles_degrees": {"F–Rh–F": [176], "F–Rh–N": [92]}, "zero_point_energy_eV": 0.79, "harmonic_wavenumbers_cm⁻¹": "120 179 231 320 384 595 640 719 818 1516 3540 3678", "atoms_Å": "Rh 0.000 0.000 0.000; F -1.876 -0.124 0.145; F 1.885 0.039 -0.035; N -0.119 1.132 -1.437; H -1.015 1.421 -1.809; H 0.709 1.496 -1.892"}}, {"species": "RhF2(NH2)⁺", "spin": "quartet", "⟨S²⟩_in_ωB97M-V": 3.76, "spins_relaxed": ["doublet", "quartet", "sextet"], "electronic_energies_of_other_low_spins_over_this_one_eV": {"doublet": {"ωB97M-V": 0.11, "PBE0-D3(BJ)": 0.14, "r²SCAN-D4": 0.2, "B2GP-PLYP-D3(BJ)": 0.11, "note": "This is a mixture of spins (⟨S²⟩ is 1.76 in ωB97M-V), so the pure doublet's gap may differ much."}}, "starts_relaxed": {"by the learned potential": 46, "by DFT": 15}, "in_ωB97X-D3(BJ)": {"parts": [{"part": "Rh", "count": 1, "Hirshfeld_charge_e": 0.95, "Hirshfeld_spin": 1.65}, {"part": "F", "count": 1, "distances_Å": {"Rh–F": 1.799}, "Hirshfeld_charge_e": -0.18, "Hirshfeld_spin": 0.23}, {"part": "F", "count": 1, "distances_Å": {"Rh–F": 1.787}, "Hirshfeld_charge_e": -0.16, "Hirshfeld_spin": 0.28}, {"part": "NH2", "count": 1, "distances_Å": {"Rh–N": 1.918}, "Hirshfeld_charge_e": 0.39, "Hirshfeld_spin": 0.84}], "angles_degrees": {"F–Rh–F": [172], "F–Rh–N": [87, 101]}, "zero_point_energy_eV": 0.792, "harmonic_wavenumbers_cm⁻¹": "163 166 219 358 506 606 679 741 815 1510 3441 3566", "atoms_Å": "Rh 0.000 0.000 0.000; F -1.793 -0.123 0.060; F 1.783 -0.082 0.091; N -0.230 1.566 -1.082; H -1.154 1.921 -1.341; H 0.570 2.096 -1.436"}}, {"species": "RhF2(NH2)⁻", "spin": "doublet", "⟨S²⟩_in_ωB97M-V": 0.75, "spins_relaxed": ["doublet", "quartet"], "starts_relaxed": {"by the learned potential": 44, "by DFT": 14}, "in_ωB97X-D3(BJ)": {"parts": [{"part": "Rh", "count": 1, "Hirshfeld_charge_e": 0.21, "Hirshfeld_spin": 0.91}, {"part": "F", "count": 2, "distances_Å": {"Rh–F": 1.956}, "Hirshfeld_charge_e": -0.45, "Hirshfeld_spin": 0.06}, {"part": "NH2", "count": 1, "distances_Å": {"Rh–N": 1.961}, "Hirshfeld_charge_e": -0.31, "Hirshfeld_spin": -0.03}], "angles_degrees": {"F–Rh–F": [172], "F–Rh–N": [93]}, "zero_point_energy_eV": 0.78, "harmonic_wavenumbers_cm⁻¹": "121 129 207 230 481 523 603 830 929 1549 3447 3540", "atoms_Å": "Rh 0.000 0.000 0.000; F -1.768 -0.272 0.791; F 1.795 0.016 -0.777; N -0.634 1.437 -1.174; H -1.601 1.202 -1.396; H -0.113 1.328 -2.043"}}], "notes_on_the_results": {"doubts": ["The methods disagree on the spin of RhF2(NH2): the singlet is lower in B2GP-PLYP-D3(BJ), by up to 0.12 eV. The relaxed RhF2(NH2) is taken as the triplet in every method.", "The doublet of RhF2(NH2)⁺ lies too close to its quartet to be sure of its spin.", "The doublet of RhF(NH2) lies too close to its quartet to be sure of its spin.", "The singlet of RhF(NH2)⁺ lies too close to its triplet to be sure of its spin.", "In the reference determinant of B2GP-PLYP-D3(BJ), RhF(NH2)⁺ is a mixture of spins (⟨S²⟩ is 2.16, against 2.00 for a pure triplet), which makes B2GP-PLYP-D3(BJ) less sure."]}, "run_times": ["ωB97X-D3(BJ) relaxations of a neutral species, with its vibrations, and its single points in four functionals and with spin–orbit coupling, and its ions at that structure, its Hartree–Fock orbitals and its dipole in small fields, in PySCF, 5 runs (1 to 6 atoms): 14 to 784 s each on 4 vCPUs (AMD EPYC, Intel Xeon).", "CCSD(T) in a quadruple-zeta basis, in PySCF, 6 runs (6 atoms): 492 to 1,389 s each on 16 vCPUs (AMD EPYC, Intel Xeon).", "search over the ions' shapes, conformers and spins, with the learned potential OrbMol-v2, 4 runs (3 to 6 atoms): 16 to 45 s each on 4 vCPUs (AMD EPYC, Intel Xeon).", "ωB97X-D3(BJ) relaxations of a cation, with its vibrations, and its single points in four functionals and with spin–orbit coupling, in PySCF, 5 runs (1 to 6 atoms): 10 to 892 s each on 4 vCPUs (AMD EPYC).", "ωB97X-D3(BJ) relaxations of an anion, with its vibrations, and its single points in four functionals and with spin–orbit coupling, in PySCF, 5 runs (1 to 6 atoms): 13 to 970 s each on 4 vCPUs (AMD EPYC).", "search over shapes, conformers and spins, with the learned potential OrbMol-v2 (5 atoms): 23 s on 4 vCPUs (AMD EPYC).", "CCSD(T) in a quadruple-zeta basis, in PySCF, 12 runs (3 to 5 atoms): 128 to 448 s each on 8 vCPUs (AMD EPYC, Intel Xeon).", "CCSD(T) in a quadruple-zeta basis, in PySCF, 6 runs (1 to 3 atoms): 7 to 10 s each on 4 vCPUs (AMD EPYC)."]}